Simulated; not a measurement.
{"formula": "K2GeSe4", "space_group": "P2_1/c", "property": "effective masses", "method": {"name": "r²SCAN+rVV10 without spin–orbit coupling or phonons, as the bare bands' conductivity masses, averaged over each edge's carriers at 300 K", "program": "The DFT code and BoltzTraP2 26.3.1"}, "notes": ["A carrier's mass is the harmonic mean over directions.", "The distance to the next band is the least at one k-point, among the states within 0.1 eV of the edge.", "Coordinates of k are in the reciprocal axes of the conventional cell.", "The remaining notes are on the crystal's structure and ground state.", "The gap in r²SCAN+rVV10 is typically 20 to 30% too narrow, by our tests."], "caution": "Some of these results are doubtful; see the notes after them.", "values": {"electron_mass_mₑ": 4.2, "electron_masses_by_direction_mₑ": {"along b": 3.3, "at 6° from the normal to the ab plane": 4.2, "at 6° from a": 5.8}, "electron_density_of_states_mass_mₑ": 6.0, "effective_density_of_conduction_states_at_300_K_per_cm3": 3.7e+20, "conduction_bottom_at": "near k = (0.33, 0, 0.42)", "distance_to_the_next_conduction_band_eV": 0.0, "hole_mass_mₑ": 3.6, "hole_masses_by_direction_mₑ": {"normal to the ab plane": 2.0, "along b": 4.6, "along a": 8.6}, "hole_density_of_states_mass_mₑ": 4.9, "effective_density_of_valence_states_at_300_K_per_cm3": 2.7e+20, "valence_top_at": "zone-boundary point k = (0.5, 0, 0)", "distance_to_the_next_valence_band_eV": 0.0}, "structure": {"cell": {"a": 11.92, "b": 8.136, "c": 8.894, "beta": 105.4}, "sites": [["K", "4e", 0.0482, 0.0709, 0.2253], ["K", "4e", 0.3488, 0.0858, 0.6864], ["Ge", "4e", 0.2566, 0.6308, 0.542], ["Se", "4e", 0.1234, 0.6687, 0.0383], ["Se", "4e", 0.1999, 0.1309, 0.9548], ["Se", "4e", 0.3584, 0.5414, 0.8032], ["Se", "4e", 0.4235, 0.7209, 0.4523]], "relaxed_in": "r²SCAN+rVV10", "starting_structure": "a calculated one from the Materials Project"}, "ground_state": {"method": "r²SCAN+rVV10", "program": "dft", "energy_above_hull_meV_per_atom": 0, "magnetic_order": "none"}, "notes_on_the_results": {"notes": ["The remaining notes are on the crystal's structure and ground state.", "Learned potentials relaxed some other structures of this formula and put them higher, and DFT didn't calculate them, so one may still be lower."], "on_the_method": {"known_error": "We have no test on bands as narrow as its electrons' and holes', whose masses depend strongly on the functional, and whose real carriers often hop as small polarons."}}, "run_times": {"this_property": ["r²SCAN+rVV10 single point with band energies, 7 runs (28 atoms, 12 k-points): from 9 s (bands at 1 k-point) to 3.5 min (bands at 320 k-points) on 16 vCPUs (AMD EPYC), summing to 10 min.", "BoltzTraP2, band interpolation and Boltzmann transport (28 atoms, 14 bands, 470 irreducible k-points): 15 s on 4 vCPUs (AMD EPYC).", "Together these used 2.7 vCPU-hours."]}}